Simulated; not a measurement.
{"formula": "V2O3(SeO4)2", "space_group": "C2/c", "property": "point defect", "of": {"defect": "S on O's site", "site": ["O", "8f", 0.0956, 0.1095, 0.6181]}, "method": {"name": "DD-RSH-CAM supercell at one k-point, with the atoms held where r²SCAN left them after a search in PBEsol, and corrected for its size", "program": "VASP 6.6.1, with our DFT code for the band gap and the permittivities, and pydefect 0.10.1 for the correction"}, "notes": ["An electron that might trap itself beside it wasn't sought.", "The remaining notes are on the crystal's structure and ground state.", "In our tests on thirteen oxides of pentavalent V, the gap in r²SCAN was from 13% narrower than the measured one to 30% wider, and more often wider."], "caution": "Some of these results are doubtful; see the notes after them.", "structure": {"cell": {"a": 15.398, "b": 5.567, "c": 9.815, "beta": 111.54}, "sites": [["V", "8f", 0.1214, 0.0863, 0.2933], ["Se", "8f", 0.1467, 0.3647, 0.5995], ["O", "4e", 0, 0.1123, 0.25], ["O", "8f", 0.0909, 0.4059, 0.1254], ["O", "8f", 0.0956, 0.1095, 0.6181], ["O", "8f", 0.1474, 0.3634, 0.4306], ["O", "8f", 0.1514, 0.1157, 0.9113], ["O", "8f", 0.2445, 0.151, 0.2805]], "relaxed_in": "r²SCAN", "starting_structure": "a calculated one from the Materials Project"}, "values": {"stable_charges": null, "transition_levels": null}, "ground_state": {"method": "r²SCAN", "program": "our DFT code", "energy_above_hull_meV_per_atom": 28, "magnetic_order": "none"}, "notes_on_the_results": {"notes": ["Charges from +4 to −2 were calculated, in a supercell of 90 atoms whose images lie 9.8 Å apart. There, at one mean-value k-point, away from Γ, VASP relaxed 27 defect structures with PBEsol, and then, with r²SCAN, the best at each charge that the defect held. A relaxation stops, often at its first step in the second functional, once it is predicted to gain under 4 meV more in the first or 8 meV in the second, and that gain is counted. One that runs out of steps may have up to 50 meV left. The size correction (after Kumagai and Oba) uses a static permittivity of 7.6 to 17.9 by axis. Of three sites it is on the one that is lowest at a charge of 0, by 0.34 and 0.47 eV in PBEsol. Its other charges were started only there, and on another site its levels may differ. Of the six sites that O has, only three were calculated.", "VASP then ran DD-RSH-CAM on seven of the defect's structures and on the perfect cell, with the atoms held. Those are the states that were stable in r²SCAN or might become so, and the hybrid hasn't tested any other charge. The valence-band top is the perfect cell's highest level, moved by r²SCAN's step from its k-point to the true top, and the gap of 5.4 eV is DD-RSH-CAM's by our DFT code. DD-RSH-CAM's share of exact exchange falls from 100% at short range to 24% at long range, which is the inverse of the crystal's electronic permittivity, and is half way between at 0.4 Å. Where a band edge is made of d levels whose shell isn't full, DD-RSH-CAM's gap can be far too wide: by 1 to 3 eV in the monoxides from MnO to NiO (Liu et al., 2020, J. Phys.: Condens. Matter 32, 015502). In our tests it is 0.7 eV too wide in TiO₂, whose shell is empty, and in LiCoO₂, whose cobalt has no moment, it is 6.5 eV where HSE06 gives 4.2.", "Its levels in DD-RSH-CAM aren't settled, since not every run finished soundly.", "Counting from the valence-band top, the study from r²SCAN's energies, in HSE06's gap of 3.7 eV, has (+4/+2) at 1.30 eV; (+2/0) at 1.94 eV; (0/−1) at 2.88 eV. That puts (+4/+2) 2.43 eV, (+2/0) 1.79 eV and (0/−1) 0.86 eV below HSE06's conduction-band bottom. Not all of that study's levels are settled.", "These further numbers aren't settled. By DD-RSH-CAM's own states, at +4, +2, +1, 0 and −1, (+4/+2) lies 2.12 eV above the valence-band top, (+2/−1) lies 2.70 eV below the conduction-band bottom and the metastable (+1/0) lies 2.66 eV below the conduction-band bottom."], "on_the_method": {"known_error": "This sort of defect wasn't checked systematically, but donors' levels deeper than 0.1 eV were 0.4 eV from measured ones on average, and anion vacancies' 0.2 eV."}}, "run_times": {"this_property": ["Our DFT code, r²SCAN DFPT permittivity and Born charges with their ground state (30 atoms, 36 k-points, further k-points of its own for the field's response): 69 s on 4 vCPUs (Intel Xeon 6975P-C).", "Our DFT code, RPA@r²SCAN dielectric matrix at one q-point with its ground state (30 atoms, 3 k-points, 1,632 empty bands, 150 eV screening cutoff): 61 s on 16 vCPUs (AMD EPYC).", "Our DFT code, DD-RSH-CAM single point (30 atoms, 30 k-points): 3.5 min on 16 vCPUs (AMD EPYC).", "Our DFT code, DD-RSH-CAM's screened stand-in single point with band energies (30 atoms, 30 k-points, bands at 2 k-points): 4.2 min on 16 vCPUs (AMD EPYC).", "Our DFT code, r²SCAN single point (30 atoms, 30 k-points): 16 s on 4 vCPUs (Intel Xeon Platinum 8488C).", "Our DFT code, HSE06 single point with band energies (30 atoms, 30 k-points, bands at 2 k-points): 4.3 min on 16 vCPUs (AMD EPYC).", "Our DFT code, r²SCAN single point with band energies (30 atoms, 60 k-points, bands at 4 k-points): 10 s on 16 vCPUs (AMD EPYC).", "Our DFT code, r²SCAN DFPT Γ-point phonons, permittivity and Born charges with their ground state (30 atoms, 36 k-points, further k-points of its own for the field's response): 6 s on one H100 GPU.", "pydefect, finite-size charge corrections, 36 runs: 2 to 9 s each on 4 vCPUs, summing to 1.7 min.", "Its runs, timed or not, include those on the perfect crystal, and the semilocal search for the defect's structures."]}}